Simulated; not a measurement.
{"formula": "TlMnAlF6", "space_group": "Imma", "property": "refractive index and optical absorption", "method": {"name": "r²SCAN+U by independent particles, moved to HSE06's gap, without excitons, local fields, phonons or spin–orbit coupling", "program": "dft", "known_error": "We have no test on magnets, and in our tests on 54 other crystals with direct gaps over 1.2 eV, it missed the refractive index measured below the gap by 3% on average."}, "notes": ["In a magnet one shift for all transitions is crude, and those within an ion's own shell, which colour many such crystals, are missing. If p, d or f levels of Tl form a band edge, spin–orbit coupling mixes them, which can brighten a weak or forbidden transition, though not one that parity forbids, and can shrink the spread between polarisations.", "Spin–orbit coupling, which is left out, narrows the band gap by an estimated 0.36 eV, and may move the onsets by as much.", "The onsets share the error of HSE06's gap. In our tests on 44 magnetic insulators of 3d metals, HSE06 missed the measured gap, mostly an edge of absorption, by 0.7 eV on average, and was usually too wide.", "Coordinates of k are in the reciprocal axes of the conventional cell.", "The remaining notes are on the crystal's structure and ground state.", "In our tests on five chlorides and bromides, the gap in r²SCAN with a U was up to 1.5 eV too narrow. We have tested no fluoride, whose gap may be several eV too narrow.", "With spin–orbit coupling a gap in r²SCAN+U is usually too narrow, so it needn't be nearer the real one than the gap without.", "r²SCAN+U can choose the wrong magnetic order, or give one to a crystal that really has none."], "values": {"refractive_index_at_long_wavelengths": 1.56, "electronic_permittivity": 2.43, "refractive_index_at_589_nm": 1.58, "refractive_index_at_589_nm_by_polarisation": {"along a": 1.57, "along b": 1.57, "along c": 1.58}, "birefringence_at_long_wavelengths": 0.01, "birefringence_at_589_nm": 0.012, "abbe_number": 48, "onset_of_direct_absorption_at_1_per_μm_eV": 4.8, "onset_above_band_gap_eV": 0.13, "onset_of_direct_absorption_at_10_per_μm_eV": 7.31, "direct_absorption_at_589_nm_per_μm": 0, "efficiency_of_an_ideal_solar_cell_0.5_μm_thick_by_direct_absorption_percent": 0.0}, "structure": {"cell": {"a": 7.143, "b": 7.284, "c": 10.087}, "sites": [["Tl", "4e", 0, 0.25, 0.6283], ["Mn", "4a", 0, 0, 0], ["Al", "4c", 0.25, 0.25, 0.25], ["F", "4e", 0, 0.25, 0.2773], ["F", "4e", 0, 0.25, 0.8984], ["F", "16j", 0.2264, 0.0754, 0.1258]], "relaxed_in": "r²SCAN+U (U = 1.7 eV on Mn)", "starting_structure": "a guess, made by putting other elements into another crystal's structure, and relaxing or resizing it with learned potentials"}, "ground_state": {"method": "r²SCAN+U", "program": "dft", "energy_above_hull_meV_per_atom": 0, "magnetic_order": "antiferromagnetic"}, "notes_on_the_results": {"notes": ["Every transition is moved up by 1.07 eV, which makes the least direct gap 4.71 eV, as in HSE06. The band gap in HSE06 is 4.67 eV, and without phonons nothing is absorbed between the two.", "The transition across r²SCAN+U's least direct gap, at a point near k = (0.62, 0.04, 0.26), is forbidden or nearly so: its Kane energy 2|p|²/m is under 0.01 eV. The first transition at that point whose mean Kane energy is 1 eV or more lies 2.60 eV higher.", "Some polarisation reaches 1 per μm at 4.78 eV, and at 5.13 eV all of them do, a spread of 0.35 eV. By axis, it is first reached at 5.11 eV along a, 4.87 eV along b and 4.78 eV along c.", "Up to 12 eV, the mean ε₂, smoothed by 0.1 eV, has peaks of 3.5 at 8.3 eV, 3.4 at 9.6 eV and 1.4 at 10.6 eV."]}, "run_times": {"this_property": ["HSE06 single point with band energies (18 atoms, 3×3×3 k-mesh, bands at 7 k-points, spin-polarised): 26 s on 16 vCPUs (AMD EPYC).", "r²SCAN+U single point with independent-particle optics (18 atoms, 144 k-points, 72-point k-mesh for the optics, 139 bands, k·p interpolation between the k-points, spin-polarised): 56 s on 16 vCPUs (Intel Xeon).", "r²SCAN+U single point with independent-particle optics (18 atoms, 144 k-points, 1 k-point for the optics, 42 empty bands, spin-polarised): 39 s on 16 vCPUs (Intel Xeon).", "Together these used 32 vCPU-minutes."]}}